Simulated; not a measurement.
{"formula": "GdSeI", "space_group": "Pmmn", "property": "effective masses", "method": {"name": "r²SCAN+rVV10 without spin–orbit coupling or phonons, as the bare bands' conductivity masses, averaged over each edge's carriers at 300 K", "program": "The DFT code and BoltzTraP2 26.3.1"}, "notes": ["The layers lie in the ab plane.", "A carrier's mass is the harmonic mean over directions.", "The distance to the next band is the least at one k-point, among the states within 0.1 eV of the edge.", "The masses are averaged over magnetic domains.", "Spin–orbit coupling on its heavy atoms can change the masses markedly.", "The moments are held in their order, which a real crystal may have lost at 300 K. Another order, even of nearly the same energy, can halve or double a heavy mass.", "The remaining notes are on the crystal's structure and ground state.", "The gap in r²SCAN+rVV10 is typically 20 to 30% too narrow, by our tests.", "With spin–orbit coupling a gap in r²SCAN+rVV10 is usually too narrow, so it needn't be nearer the real one than the gap without.", "r²SCAN+rVV10 can choose the wrong magnetic order, or give one to a crystal that really has none."], "caution": "Some of these results are doubtful; see the notes after them.", "values": {"electron_mass_mₑ": 5.5, "electron_masses_by_direction_mₑ": {"along b": 3.7, "along a": 4.1, "along c": 32}, "electron_mass_within_layers_mₑ": 3.9, "electron_density_of_states_mass_mₑ": 9.1, "effective_density_of_conduction_states_at_300_K_per_cm3": 6.8e+20, "distance_to_the_next_conduction_band_of_its_spin_eV": 0.0, "hole_mass_mₑ": 0.99, "hole_masses_by_direction_mₑ": {"along b": 0.83, "along c": 1.0, "along a": 1.2}, "hole_mass_within_layers_mₑ": 0.98, "hole_density_of_states_mass_mₑ": 1.6, "effective_density_of_valence_states_at_300_K_per_cm3": 5.2e+19, "distance_to_the_next_valence_band_of_its_spin_eV": 0.0}, "structure": {"origin_choice": 2, "cell": {"a": 4.282, "b": 5.677, "c": 8.869}, "sites": [["Gd", "2a", 0.25, 0.25, 0.1294], ["Se", "2b", 0.25, 0.75, 0.0891], ["I", "2b", 0.25, 0.75, 0.6245]], "relaxed_in": "r²SCAN+rVV10", "starting_structure": "a calculated one, made by putting other elements into a structure from the Materials Project or the Crystallography Open Database and relaxing it with the learned potential PET-OMat"}, "ground_state": {"method": "r²SCAN+rVV10", "program": "dft", "energy_above_hull_meV_per_atom": 7, "magnetic_order": "antiferromagnetic"}, "notes_on_the_results": {"notes": ["The magnetic cell is twice as large as the crystal's primitive cell. That folds the bands, so the next band can be the same one, brought from another wavevector."], "on_the_method": {"known_error": "We have no test on magnets or on bands as narrow as its electrons', whose masses depend strongly on the functional, and whose real carriers often hop as small polarons."}}, "run_times": {"this_property": ["r²SCAN+rVV10 single point with band energies, 7 runs (12 atoms, 108 k-points, spin-polarised): from 16 s (bands at 2 k-points) to 1.8 min (bands at 160 k-points) on 16 vCPUs, summing to 7.0 min.", "BoltzTraP2, band interpolation and Boltzmann transport (12 atoms, 40 bands, 694 irreducible k-points): 60 s on 4 vCPUs (Intel Xeon).", "Together these used 1.9 vCPU-hours."]}}